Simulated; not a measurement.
{"formula": "Li2MgGeS4", "space_group": "Pmn2_1", "property": "orbital make-up of the electronic states", "method": {"name": "r²SCAN, with Löwdin's projections of the states", "program": "our DFT code", "known_error": "In our tests on 61 crystals, our DFT code and VASP agreed within 0.05 eV on a centre and 1 point on a share nine times in ten, but another choice of orbitals often changes a share by 10 to 60% of itself, and typically moves a centre by 0.1 eV, or by 0.3 for an early metal's d and 0.7 for a metal's p."}, "notes": ["Our DFT code projects the states on free atoms' orbitals, made orthogonal by Löwdin's method, and our own script averages over energy, so counts and shares are approximate.", "A shell's centre is the mean energy of the middle 80% of its filled states, over all its element's atoms, and its marks are the means around their 10% and 90% points. Its count includes its share of the bonds, so a formally empty shell has one too.", "Energies are from the valence-band top, and states are counted down to −17 eV. A shell may have gaps between its marks, so its centre is a mean and needn't be a level. Weight in a distant band can pull a mark far out, and the centre too.", "The shares of the highest filled and the lowest empty state are means over any states that are degenerate with them. Those within 0.3 eV can differ, since a flatter band nearby can outweigh that state.", "The rest of the states lies in shells that aren't named, such as most elements' outer s, or in no orbital, as between the atoms. Most metals' empty p shells aren't projected on, so their neighbours' counts and shares take in part of that weight.", "The remaining notes are on the crystal's structure and ground state.", "The gap in r²SCAN is typically 20 to 30% too narrow, by our tests."], "values": {"filled_shells": {"Ge 4s": {"electrons_per_atom": 1.2, "centre_eV": -9.48, "lower_mark_eV": -13.2, "upper_mark_eV": -6.6}, "Ge 4p": {"electrons_per_atom": 2.2, "centre_eV": null, "lower_mark_eV": null, "upper_mark_eV": -2.7}, "S 3p": {"electrons_per_atom": 5.0, "centre_eV": -1.6, "lower_mark_eV": -3.9, "upper_mark_eV": -0.4}}, "shares_within_0.3_eV_of_the_valence_band_top_percent": {"S 3p": 98, "the rest": 2}, "shares_within_0.3_eV_of_the_conduction_band_bottom_percent": {"S 3p": 44, "Ge 4s": 29, "Ge 4p": 3, "the rest": 24}, "shares_of_the_highest_filled_state_percent": {"S 3p": 99, "the rest": 1}, "shares_of_the_lowest_empty_state_percent": {"S 3p": 42, "Ge 4s": 30, "Ge 4p": 3, "the rest": 26}}, "structure": {"cell": {"a": 7.673, "b": 6.866, "c": 6.315}, "sites": [["Li", "4b", 0.2457, 0.1691, 0], ["Mg", "2a", 0, 0.3513, 0.4969], ["Ge", "2a", 0, 0.6706, 0.0027], ["S", "2a", 0, 0.3655, 0.8878], ["S", "2a", 0, 0.6807, 0.354], ["S", "4b", 0.2344, 0.8283, 0.8856]], "relaxed_in": "r²SCAN", "starting_structure": "a calculated one from the Alexandria database"}, "ground_state": {"method": "r²SCAN", "program": "our DFT code", "energy_above_hull_meV_per_atom": 0, "magnetic_order": "none"}, "notes_on_the_results": {"notes": ["Part of Ge 4p lies far down, among the s bands, which pull its lower mark down to −11.7 eV, and can pull its centre too, which comes out at −5.74 eV, so neither is given as a value."]}, "run_times": {"this_property": ["Our DFT code, r²SCAN single point with density of states (16 atoms, 4×4×4 k-mesh, 576-point k-mesh for the density of states): 22 s on 16 vCPUs (AMD EPYC)."]}}